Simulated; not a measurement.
{"material": "amorphous SiO₂/largely crystalline HfO₂ with an oxide layer of Nb", "family": "dipole layers between amorphous silica and largely crystalline hafnia", "design": {"dopant": "Nb", "codopant": null, "share": 50}, "added_cations_1e14_per_cm2": {"Nb": 7.26}, "method": "Learned potentials made this structure. NEP89 quenched the two films, and PET-MAD relaxed them, and then, with every mass set to 25 u, melted the middle of the stack at 5000 K, held it at 3200 K for 4.5 ps, cooled it to 1400 K in 9 ps and then to 100 K, and relaxed it. r²SCAN at 500 eV (PAW, Γ point, dipole correction) then relaxed it for up to 12 steps, towards 0.12 eV/Å. Atoms tagged 0 stayed where the potentials put them, and those tagged 2 moved as one body. The undoped stacks' and crystalline oxides' values were calculated beforehand in the DFT code, with the same PAW files. A threshold shift is the vacuum step of a blank, which is the same stack with a layer of HfO₂, less this stack's.", "check_against_measurements": "This method missed its check: for six elements, differences between mean shifts were 0.32 V off, where 0.25 was allowed and predicting no change gives 0.44. That supports a large change's direction, and not its size. The other quantities are unchecked. No measured shift was compared for Nb.", "limits": "There is no silicon channel, gate metal or fixed charge, and the layer was put at the interface by hand. The potentials have no explicit long-range electrostatics. PET-MAD's energies favour large dipoles more than r²SCAN's do, so it probably exaggerates differences between layers. The slab's free faces can set its gap. The melt's height is fixed by an assumed volume for each oxide, which the added thickness mostly repeats.", "note": "This is one small glass. Its step scatters from glass to glass by 0.6 to 1.2 V, depending on the layer, so only the mean of many is a prediction. A state's shares are as the DFT code divides it among the atoms, and another division would give other shares.", "zero_of_the_shifts": "The blank only adds HfO₂ to HfO₂, which should shift nothing, yet its vacuum step lies 0.26 ± 0.05 V from that of the stack with no layer, for an unknown cause. So the zero of these shifts is unsure by about that much, and those from the blank were mostly more negative than the measured ones. This layer's mean shift is negative from the blank and positive from the stack with no layer, so the calculation doesn't show which way it moves a threshold.", "threshold_shift_of_all_cells_V": {"mean": -0.194, "standard_error": 0.054, "cells": 128, "mean_from_the_stack_with_no_layer": 0.071}, "r2SCAN": {"vacuum_step_hafnia_less_silica_eV": -1.929, "slab_gap_eV": 3.372, "highest_filled_state_shares": {"O": 0.93, "Si": 0.01, "Hf": 0.01, "Nb": 0.06}, "lowest_empty_state_shares": {"O": 0.33, "Si": 0.0, "Hf": 0.03, "Nb": 0.64}, "threshold_shift_V": 0.239, "largest_force_left_eV_per_angstrom": 0.119, "dopants": {"Nb": {"effective_coordination_number": 4.31, "oxygen_bond_angstrom": 1.907, "share_of_its_oxygens_on_Si": 0.21, "share_of_its_oxygens_on_Hf": 0.39}}, "Si_O_Si_bridges": 45, "oxygens_on_one_Si": 6, "O_O_bonds": 0}, "structure_from_the_learned_potentials": {"cell_angstrom": [10.5, 10.5, 30.0], "elements": "O O O O O O O O O Si O O Si Si O Si Si Si O O O O O O O Si O O O O O Si O O O O O O O O O O Si Si Si O Si O O O Si O O O Si Si O O Si Si Si O Si O Si Si O O Si O Si Si O Hf O O O O O O O Hf Hf O O O Hf Hf O Hf O O O Hf Hf O Hf O O O Hf O O O O O O Hf O O O O Hf O O Hf O Hf Hf O O O O Hf O Hf O O O O O Hf O Hf Hf O Hf Hf O Hf O Hf O O Nb Nb O O O O Nb O O O O Nb Nb O O O O O Nb O O O O O O Nb Nb O", "tags": "1001000100101011101011011101100011011110001100100000001011101111101100002221211212211121211222111111121212112122211111221221121112222212212221221111111111111111111111111111", "positions_angstrom": [[3.127, 2.363, 10.115], [7.977, 2.748, 6.981], [0.426, 9.484, 7.563], [2.853, 8.354, 14.085], [2.584, 2.646, 5.854], [4.185, 0.449, 6.315], [9.515, 9.741, 5.377], [1.55, 5.802, 9.911], [2.039, 4.202, 7.88], [7.746, 1.691, 8.177], [0.282, 2.162, 13.239], [6.371, 1.012, 7.72], [2.283, 1.086, 9.616], [0.568, 9.525, 5.937], [5.571, 2.178, 14.625], [5.321, 5.1, 9.757], [1.812, 5.741, 11.499], [9.56, 9.828, 8.351], [5.349, 0.56, 10.2], [1.297, 8.131, 5.44], [8.698, 6.063, 10.241], [3.012, 10.146, 9.778], [8.597, 4.931, 5.74], [9.077, 8.072, 11.939], [7.508, 2.021, 9.767], [3.539, 3.259, 11.378], [0.085, 3.268, 6.352], [8.137, 5.899, 12.765], [5.7, 6.408, 10.589], [8.351, 9.051, 7.596], [9.152, 0.88, 8.181], [5.559, 10.349, 6.973], [3.957, 2.377, 12.65], [0.296, 6.039, 12.058], [2.138, 6.81, 7.615], [0.928, 1.212, 10.542], [9.81, 9.339, 9.843], [6.528, 1.664, 12.238], [2.333, 4.238, 11.863], [9.245, 4.48, 8.323], [2.243, 1.184, 8.006], [7.773, 6.522, 7.691], [9.238, 6.482, 11.724], [4.694, 7.197, 11.597], [9.147, 3.828, 6.815], [1.614, 5.299, 5.557], [5.226, 1.526, 13.191], [8.038, 7.598, 5.354], [1.598, 0.23, 5.604], [6.657, 4.666, 8.95], [1.607, 3.85, 6.361], [4.051, 5.562, 8.873], [10.165, 6.702, 6.72], [6.602, 9.758, 5.833], [6.777, 0.986, 10.791], [1.216, 6.734, 6.28], [1.928, 0.156, 12.674], [5.525, 7.015, 12.974], [4.577, 9.722, 9.716], [2.69, 1.112, 6.436], [6.82, 6.284, 13.626], [3.144, 6.677, 11.758], [9.063, 9.51, 11.262], [4.704, 8.65, 10.909], [0.636, 0.952, 12.154], [8.066, 5.465, 8.871], [4.876, 4.005, 10.855], [7.59, 10.095, 10.963], [8.619, 6.443, 6.318], [5.19, 9.317, 8.205], [2.451, 5.576, 8.628], [8.099, 9.102, 5.984], [5.545, 3.926, 22.829], [4.076, 7.426, 24.216], [2.78, 2.179, 24.591], [1.708, 5.511, 21.001], [5.222, 9.176, 24.642], [6.929, 5.684, 20.951], [6.444, 5.423, 16.977], [8.075, 3.927, 22.639], [9.908, 0.396, 19.081], [6.662, 5.676, 23.12], [1.411, 2.179, 23.116], [1.695, 2.189, 20.879], [3.203, 2.491, 17.078], [3.725, 5.656, 17.754], [1.413, 9.178, 23.114], [5.635, 5.664, 19.151], [10.474, 2.176, 24.643], [3.162, 0.465, 20.547], [9.688, 3.928, 18.672], [2.781, 9.181, 24.589], [2.779, 5.682, 24.59], [4.076, 0.426, 24.219], [8.396, 3.967, 20.612], [4.294, 2.138, 20.825], [3.182, 3.893, 20.548], [1.553, 0.86, 15.175], [4.561, 0.517, 18.876], [9.535, 5.641, 20.704], [5.733, 9.336, 19.169], [2.826, 7.428, 22.632], [3.577, 10.249, 16.092], [5.22, 5.675, 24.641], [1.726, 9.327, 20.966], [8.03, 5.679, 24.595], [4.278, 9.305, 20.748], [5.788, 2.15, 19.308], [0.295, 3.928, 22.83], [6.972, 9.107, 20.854], [0.296, 7.428, 22.829], [10.474, 9.178, 24.642], [9.326, 7.427, 24.222], [9.485, 9.102, 20.741], [6.953, 2.227, 20.976], [0.604, 5.761, 19.329], [8.909, 5.875, 16.788], [0.524, 9.139, 19.297], [4.074, 3.925, 24.22], [8.076, 0.428, 22.637], [0.596, 1.947, 17.117], [8.032, 2.179, 24.596], [8.077, 7.426, 22.637], [0.407, 2.156, 19.206], [9.48, 2.249, 20.684], [6.663, 2.178, 23.121], [6.633, 2.926, 16.933], [7.202, 3.99, 19.019], [9.905, 7.405, 18.942], [2.825, 0.428, 22.633], [5.548, 0.428, 22.829], [9.328, 0.426, 24.22], [0.297, 0.428, 22.825], [1.411, 5.679, 23.116], [3.303, 7.48, 20.584], [5.222, 2.176, 24.646], [6.664, 9.177, 23.119], [8.425, 0.379, 20.517], [5.55, 7.426, 22.828], [9.326, 3.927, 24.223], [8.031, 9.18, 24.594], [8.374, 7.383, 20.482], [2.823, 3.928, 22.635], [10.473, 5.678, 24.644], [7.249, 7.48, 16.755], [2.4, 0.85, 16.972], [0.93, 9.014, 17.231], [4.234, 5.641, 20.731], [1.069, 5.813, 17.212], [4.679, 3.81, 19.069], [0.33, 2.507, 15.161], [0.223, 7.457, 14.831], [1.842, 3.934, 18.891], [3.906, 4.419, 15.554], [9.791, 0.065, 12.22], [0.013, 7.488, 16.52], [5.624, 3.802, 15.564], [7.255, 7.127, 18.815], [6.428, 4.806, 14.228], [9.128, 3.212, 15.849], [1.858, 7.416, 19.265], [6.072, 8.811, 17.193], [2.578, 4.538, 17.028], [1.911, 0.48, 18.876], [8.792, 8.468, 16.694], [4.731, 0.01, 13.421], [1.379, 3.917, 15.301], [4.786, 7.516, 19.173], [7.103, 0.491, 19.025], [8.253, 4.21, 17.242], [3.007, 10.042, 14.156], [7.13, 7.227, 14.889]]}, "structure_after_r2SCAN": {"cell_angstrom": [10.5, 10.5, 30.0], "elements": "O O O O O O O O O Si O O Si Si O Si Si Si O O O O O O O Si O O O O O Si O O O O O O O O O O Si Si Si O Si O O O Si O O O Si Si O O Si Si Si O Si O Si Si O O Si O Si Si O Hf O O O O O O O Hf Hf O O O Hf Hf O Hf O O O Hf Hf O Hf O O O Hf O O O O O O Hf O O O O Hf O O Hf O Hf Hf O O O O Hf O Hf O O O O O Hf O Hf Hf O Hf Hf O Hf O Hf O O Nb Nb O O O O Nb O O O O Nb Nb O O O O O Nb O O O O O O Nb Nb O", "tags": "1001000100101011101011011101100011011110001100100000001011101111101100002221211212211121211222111111121212112122211111221221121112222212212221221111111111111111111111111111", "positions_angstrom": [[3.187, 2.382, 10.087], [7.977, 2.748, 6.981], [0.426, 9.484, 7.563], [3.258, 8.255, 14.16], [2.584, 2.646, 5.854], [4.185, 0.449, 6.315], [9.515, 9.741, 5.377], [1.584, 5.809, 9.928], [2.039, 4.202, 7.88], [7.746, 1.691, 8.177], [0.548, 2.04, 13.321], [6.371, 1.012, 7.72], [2.354, 1.083, 9.616], [0.568, 9.525, 5.937], [5.641, 2.24, 14.637], [5.325, 5.112, 9.756], [1.864, 5.748, 11.511], [9.56, 9.828, 8.351], [5.418, 0.548, 10.229], [1.297, 8.131, 5.44], [8.726, 6.075, 10.223], [3.087, 10.151, 9.778], [8.597, 4.931, 5.74], [9.091, 8.073, 11.93], [7.527, 2.052, 9.757], [3.569, 3.261, 11.377], [0.085, 3.268, 6.352], [8.228, 5.873, 12.747], [5.727, 6.427, 10.564], [8.351, 9.051, 7.596], [9.152, 0.88, 8.181], [5.559, 10.349, 6.973], [3.981, 2.355, 12.644], [0.348, 6.075, 12.052], [2.138, 6.81, 7.615], [1.068, 1.149, 10.639], [9.821, 9.365, 9.851], [6.574, 1.784, 12.222], [2.36, 4.234, 11.864], [9.245, 4.48, 8.323], [2.243, 1.184, 8.006], [7.773, 6.522, 7.691], [9.291, 6.492, 11.694], [4.756, 7.189, 11.622], [9.147, 3.828, 6.815], [1.614, 5.299, 5.557], [5.301, 1.588, 13.196], [8.038, 7.598, 5.354], [1.598, 0.23, 5.604], [6.657, 4.666, 8.95], [1.607, 3.85, 6.361], [4.051, 5.562, 8.873], [10.165, 6.702, 6.72], [6.602, 9.758, 5.833], [6.829, 1.033, 10.813], [1.216, 6.734, 6.28], [2.051, -0.07, 12.757], [5.63, 6.952, 12.978], [4.642, 9.716, 9.739], [2.69, 1.112, 6.436], [6.943, 6.268, 13.638], [3.205, 6.668, 11.784], [9.121, 9.531, 11.293], [4.76, 8.654, 10.951], [0.814, 0.812, 12.232], [8.066, 5.465, 8.871], [4.895, 4.04, 10.884], [7.669, 10.175, 11.053], [8.619, 6.443, 6.318], [5.19, 9.317, 8.205], [2.451, 5.576, 8.628], [8.099, 9.102, 5.984], [5.989, 3.875, 22.88], [4.52, 7.375, 24.268], [3.224, 2.128, 24.643], [2.131, 5.47, 21.048], [5.666, 9.125, 24.693], [7.347, 5.629, 20.996], [6.738, 5.402, 17.047], [8.519, 3.876, 22.69], [10.308, 0.358, 19.124], [7.106, 5.625, 23.171], [1.855, 2.128, 23.168], [2.118, 2.13, 20.938], [3.689, 2.517, 17.084], [3.995, 5.592, 17.91], [1.856, 9.127, 23.166], [6.034, 5.627, 19.23], [10.917, 2.125, 24.694], [3.57, 0.413, 20.589], [10.052, 3.877, 18.718], [3.225, 9.13, 24.64], [3.223, 5.631, 24.642], [4.519, 0.375, 24.27], [8.8, 3.914, 20.65], [4.708, 2.082, 20.878], [3.589, 3.851, 20.595], [1.925, 0.827, 15.258], [4.948, 0.469, 18.907], [9.944, 5.592, 20.758], [6.132, 9.284, 19.223], [3.269, 7.377, 22.683], [3.932, 10.218, 16.121], [5.664, 5.624, 24.693], [2.146, 9.284, 21.004], [8.474, 5.628, 24.647], [4.699, 9.259, 20.799], [6.171, 2.098, 19.371], [0.739, 3.878, 22.881], [7.394, 9.05, 20.904], [0.74, 7.377, 22.88], [10.918, 9.127, 24.693], [9.77, 7.376, 24.273], [9.902, 9.056, 20.786], [7.375, 2.184, 21.024], [0.991, 5.72, 19.39], [9.202, 5.827, 16.798], [0.919, 9.09, 19.332], [4.518, 3.874, 24.271], [8.52, 0.377, 22.689], [1.051, 1.958, 17.192], [8.476, 2.129, 24.648], [8.521, 7.376, 22.689], [0.814, 2.116, 19.269], [9.899, 2.206, 20.743], [7.107, 2.127, 23.173], [6.976, 2.911, 16.928], [7.582, 3.925, 19.06], [10.279, 7.357, 18.983], [3.269, 0.377, 22.684], [5.991, 0.377, 22.881], [9.772, 0.375, 24.272], [0.741, 0.377, 22.877], [1.854, 5.628, 23.167], [3.698, 7.435, 20.627], [5.666, 2.126, 24.698], [7.107, 9.126, 23.17], [8.84, 0.336, 20.564], [5.993, 7.376, 22.88], [9.769, 3.876, 24.275], [8.475, 9.129, 24.646], [8.775, 7.34, 20.518], [3.267, 3.877, 22.687], [10.916, 5.627, 24.696], [7.553, 7.415, 16.763], [2.849, 0.877, 17.021], [1.267, 8.927, 17.278], [4.644, 5.602, 20.801], [1.373, 5.755, 17.27], [5.085, 3.77, 19.145], [0.67, 2.433, 15.211], [0.627, 7.401, 14.883], [2.21, 3.869, 18.964], [4.187, 4.571, 15.605], [9.924, 0.0, 12.28], [0.333, 7.431, 16.558], [5.863, 3.808, 15.637], [7.638, 7.088, 18.862], [6.629, 4.786, 14.284], [9.489, 3.129, 15.956], [2.236, 7.371, 19.322], [6.416, 8.758, 17.247], [2.896, 4.524, 17.066], [2.32, 0.448, 18.904], [9.108, 8.391, 16.66], [4.913, 0.04, 13.421], [1.709, 3.848, 15.305], [5.165, 7.466, 19.221], [7.496, 0.441, 19.091], [8.596, 4.15, 17.291], [3.257, 9.952, 14.196], [7.298, 7.206, 14.899]]}, "run_times": ["melt and quench of 2 cells with the learned potential PET-MAD, 64 runs (172 atoms): 2,460 to 5,323 s each on 4 vCPUs (AMD EPYC, Intel Xeon).", "r²SCAN relaxation, 128 runs (172 atoms): 103 to 619 s each on 16 vCPUs (AMD EPYC, Intel Xeon).", "HSE06 single point, 4 runs (172 atoms): 422 to 573 s each on 16 vCPUs (AMD EPYC)."]}